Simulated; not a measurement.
{"formula": "RbZnInBr4", "space_group": "P2_1/m", "property": "band gap", "method": {"name": "HSE06, without phonons or spin–orbit coupling, but for the values that name the coupling", "program": "dft", "known_error": "In our tests on 31 oxides and halides of Zn, Cd, Ga, In, Ge, Sn or Sb, HSE06's gap was nearly always narrower than the measured one, by 0.55 eV on average."}, "notes": ["Coordinates of k are in the reciprocal axes of the conventional cell."], "structure": {"cell": {"a": 7.049, "b": 7.305, "c": 9.407, "beta": 109.04}, "sites": [["Rb", "2e", 0.2002, 0.25, 0.0324], ["Zn", "2e", 0.8023, 0.25, 0.2258], ["In", "2e", 0.2856, 0.25, 0.5746], ["Br", "2e", 0.5732, 0.25, 0.3637], ["Br", "2e", 0.6508, 0.25, 0.956], ["Br", "4f", 0.0314, 0.5054, 0.2956]], "relaxed_in": "r²SCAN+rVV10", "starting_structure": "a calculated one from the Alexandria database"}, "values": {"band_gap_eV": 3.97, "gap_type": "indirect", "valence_top_at": "zone-boundary point k = (0, 0.5, 0.5)", "conduction_bottom_at": "zone-boundary point k = (0, 0, 0.5)", "least_direct_gap_eV": 4.24, "least_direct_gap_at": "zone-boundary point k = (0, 0, 0.5)", "band_gap_with_spin_orbit_eV": 3.94}, "ground_state": {"method": "r²SCAN+rVV10", "program": "dft", "energy_above_hull_meV_per_atom": 9, "band_gap_eV": 3.47, "magnetic_order": "none"}, "notes_on_the_results": {"notes": ["The gap with spin–orbit coupling is HSE06's, less the 0.03 eV that the coupling takes from the gap in r²SCAN on this structure."]}, "run_times": {"this_property": ["HSE06 single point with band energies (14 atoms, 18 k-points, bands at 8 k-points): 27 s on 16 vCPUs (Intel Xeon).", "r²SCAN single point (14 atoms, 24 k-points): 15 s on 4 vCPUs (Intel Xeon).", "r²SCAN single point (14 atoms, 90 k-points): 10 s on 16 vCPUs (Intel Xeon).", "r²SCAN single point with band energies, 2 runs (14 atoms, 24 k-points): 7 s (bands at 31 k-points) and 23 s (bands at 77 k-points) on 16 vCPUs (Intel Xeon).", "r²SCAN single point with band energies (14 atoms, 24 k-points, bands at 20 k-points): 21 s on 4 vCPUs (Intel Xeon).", "r²SCAN+SOC single point with band energies (14 atoms, 24 k-points, with a search for the band edges over many further k-points): 20 s on 16 vCPUs (Intel Xeon).", "Together these used 26 vCPU-minutes.", "Of these, the runs added for a study of the band edges with spin–orbit coupling (methods run: r²SCAN, r²SCAN+SOC) used 18 vCPU-minutes.", "A calculation may also rest on runs that weren't added for it."]}}